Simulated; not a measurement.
{"formula": "NiFe5(PO4)6", "space_group": "P1", "property": "refractive index and optical absorption", "method": {"name": "r²SCAN+U by independent particles, moved to HSE06's gap, without excitons, local fields, phonons or spin–orbit coupling", "program": "dft", "known_error": "We have no test on magnets, and in our tests on 54 other crystals with direct gaps over 1.2 eV, it missed the refractive index measured below the gap by 3% on average."}, "notes": ["HSE06 can hold up moments and open a false gap in a compound that is really a metal, as many with one d electron or a mixed valence are.", "The onsets share the error of HSE06's gap. In our tests on 44 magnetic insulators of 3d metals, HSE06 missed the measured gap, mostly an edge of absorption, by 0.7 eV on average, and was usually too wide.", "The remaining notes are on the crystal's structure and ground state.", "A non-collinear magnetic order, of which none was calculated, may be lower.", "In our tests on oxides, the gap in r²SCAN with a U missed measured ones by 0.5 eV on average, and was about as often too wide as too narrow.", "r²SCAN+U can choose the wrong magnetic order, or give one to a crystal that really has none.", "With a U, an order of the d orbitals can distort a crystal far more than it really does."], "caution": "Some of these results are doubtful; see the notes after them.", "structure": {"cell": {"a": 8.306, "b": 8.315, "c": 8.346, "alpha": 61.71, "beta": 62.09, "gamma": 62.06}, "sites": [["Ni", "1a", 0, 0, 0], ["Fe", "1a", 0.2096, 0.2013, 0.217], ["Fe", "1a", 0.3586, 0.3512, 0.3573], ["Fe", "1a", 0.5028, 0.4999, 0.505], ["Fe", "1a", 0.7107, 0.7057, 0.7131], ["Fe", "1a", 0.8544, 0.8556, 0.8615], ["P", "1a", 0.1051, 0.3991, 0.8108], ["P", "1a", 0.3051, 0.897, 0.6111], ["P", "1a", 0.4038, 0.8062, 0.1086], ["P", "1a", 0.606, 0.3046, 0.9103], ["P", "1a", 0.8078, 0.1017, 0.4058], ["P", "1a", 0.906, 0.6037, 0.3116], ["O", "1a", 0.0271, 0.2478, 0.8428], ["O", "1a", 0.1021, 0.9155, 0.763], ["O", "1a", 0.1074, 0.4466, 0.2993], ["O", "1a", 0.1793, 0.3435, 0.9696], ["O", "1a", 0.2487, 0.8561, 0.0325], ["O", "1a", 0.2622, 0.4074, 0.6114], ["O", "1a", 0.2977, 0.1001, 0.4561], ["O", "1a", 0.3417, 0.7454, 0.5358], ["O", "1a", 0.369, 0.9575, 0.1836], ["O", "1a", 0.4148, 0.602, 0.2646], ["O", "1a", 0.4502, 0.2931, 0.1111], ["O", "1a", 0.4629, 0.8442, 0.6868], ["O", "1a", 0.5276, 0.3591, 0.7544], ["O", "1a", 0.6041, 0.2584, 0.4229], ["O", "1a", 0.6088, 0.788, 0.9562], ["O", "1a", 0.689, 0.4531, 0.8702], ["O", "1a", 0.7485, 0.5305, 0.3563], ["O", "1a", 0.7558, 0.1009, 0.9226], ["O", "1a", 0.792, 0.9474, 0.6108], ["O", "1a", 0.8486, 0.0336, 0.2495], ["O", "1a", 0.8643, 0.6766, 0.4667], ["O", "1a", 0.9204, 0.7574, 0.109], ["O", "1a", 0.9545, 0.602, 0.7978], ["O", "1a", 0.9623, 0.1756, 0.3678]], "relaxed_in": "r²SCAN+U (U = 2.4 eV on Ni and 2.5 eV on Fe)", "starting_structure": "a calculated one from the Materials Project"}, "values": {"refractive_index_at_long_wavelengths": 2.09, "electronic_permittivity": 4.35, "refractive_index_at_589_nm": 1.56, "refractive_index_at_589_nm_by_polarisation": {"at 56° from b": 1.25, "at 46° from a": 1.6, "at 31° from c": 1.79}, "birefringence_at_long_wavelengths": 0.326, "birefringence_at_589_nm": 0.533, "abbe_number": null, "onset_of_direct_absorption_at_1_per_μm_eV": 1.48, "onset_above_band_gap_eV": 0.01, "onset_of_direct_absorption_at_10_per_μm_eV": 1.48, "direct_absorption_at_589_nm_per_μm": 6.3, "efficiency_of_an_ideal_solar_cell_0.5_μm_thick_by_direct_absorption_percent": 31.6}, "ground_state": {"method": "r²SCAN+U", "program": "dft", "energy_above_hull_meV_per_atom": 71, "magnetic_order": "antiferromagnetic", "kind_of_order_is_decided_in_this_method": false}, "notes_on_the_results": {"notes": ["Every transition is moved up by 1.20 eV, which makes the least direct gap 1.48 eV, as in HSE06. That is also its band gap, to within 0.02 eV.", "The transition across r²SCAN+U's least direct gap is weak: its Kane energy 2|p|²/m is 0.03 eV, as a mean over polarisations. No transition at that point up to 3.0 eV higher has a mean Kane energy of 1 eV. But absorption is strong just above that gap, so the transition across the least direct gap doesn't describe the edge.", "Up to 8 eV, the mean ε₂, smoothed by 0.1 eV, has peaks of 2.5 at 4.6 eV and 2.3 at 5.5 eV.", "Light of 589 nm lies above the direct gap, so the index there is the real part of a complex one, which we haven't tested and which can change fast with the wavelength. The mean index rises by 0.0418 from 656 to 486 nm, for an Abbe number of 13.6, which doesn't count, since the crystal absorbs at or near those wavelengths.", "Sunlight (AM1.5G) offers 30.0 mA/cm² above the band gap of 1.47 eV, of which a film 500 nm thick on a mirror, with no reflection at its front, absorbs 29.3. With only the radiative loss of a perfect absorber with that gap, a film's efficiency would be 31.6%. That is as uncertain as the absorption near the edge.", "The shift exceeds the gap that it corrects, so the strength of the absorption near the edge is uncertain. Where that absorption is strong, the index is uncertain too, even at long wavelengths. In a magnet one shift for all transitions is crude, and those within an ion's own shell, which colour many such crystals, are missing.", "The remaining notes are on the crystal's structure and ground state.", "The crystal's relaxation began in space group R3 with 36 atoms in the primitive cell, and didn't keep that symmetry.", "The magnetic order is undecided, since the runs disagree on how the lowest states rank.", "Against the structure on which the magnetic orders were first compared, the lowest one's relaxation shifts atoms by up to 0.13 Å."]}, "run_times": {"this_property": ["HSE06 single point with band energies (72 atoms, 6 k-points, bands at 7 k-points, spin-polarised): 3.6 min on 32 vCPUs (AMD EPYC).", "r²SCAN+U single point with independent-particle optics (72 atoms, 60 k-points, 524 bands, k·p interpolation between the k-points, spin-polarised): 12 min on 16 vCPUs (AMD EPYC).", "r²SCAN+U single point with independent-particle optics (72 atoms, 60 k-points, 1 k-point for the optics, 141 empty bands, spin-polarised): 18 min on 16 vCPUs (AMD EPYC).", "Together these used 10 vCPU-hours."]}}